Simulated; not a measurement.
{"formula": "Sc6TeSe2S3", "space_group": "C2/m", "property": "plasma frequency and Fermi velocity", "method": {"name": "r²SCAN", "program": "The DFT code and BoltzTraP2 26.3.1", "known_error": "In our tests on 28 metals, its plasma frequencies missed the measured ones by 13% in the median and were mostly too high, most of all in the magnets Fe and FeSn, at 1.7 and 2.6 times the measured."}, "notes": ["BoltzTraP2 interpolated the bands from 614 irreducible k-points. The sums over the Fermi surface are at 300 K, without spin–orbit coupling. The plasma frequency is Drude's, unscreened. All electrons are taken to have one mean free path λ, which isn't calculated. Correlations that make electrons heavier are left out."], "values": {"plasma_frequency_eV": 2.97, "rms_fermi_velocity_1e5_m_per_s": 3.82, "resistivity_times_mean_free_path_1e-16_ohm_m2": 24.1, "lowest_plasma_frequency_eV": 1.74, "highest_plasma_frequency_eV": 3.44, "resistivity_times_mean_free_path_along_best_axis_1e-16_ohm_m2": 18.5, "resistivity_times_mean_free_path_along_worst_axis_1e-16_ohm_m2": 58.8}, "structure": {"cell": {"a": 16.727, "b": 3.801, "c": 7.711, "beta": 104.11}, "sites": [["Sc", "4i", 0.1603, 0, 0.5981], ["Sc", "4i", 0.179, 0, 0.0668], ["Sc", "4i", 0.4934, 0, 0.2825], ["Te", "2a", 0, 0, 0], ["Se", "4i", 0.3324, 0, 0.667], ["S", "2c", 0, 0, 0.5], ["S", "4i", 0.3351, 0, 0.1704]], "relaxed_in": "r²SCAN", "starting_structure": "a calculated one from the Alexandria database"}, "ground_state": {"method": "r²SCAN", "program": "dft", "energy_above_hull_meV_per_atom": 60, "magnetic_order": "none"}, "notes_on_the_results": {"notes": ["The plasma frequency is 3.44 eV at 21° from [101], 3.41 along b and 1.74 at 21° from [10−1], with a root mean square of 2.97. On their own k-mesh, these sums have 0.46 states per eV and atom at the Fermi level.", "The resistivity times λ is 18.5 × 10⁻¹⁶ Ω m² along b, 18.7 at 21° from [101] and 58.8 at 21° from [10−1], with a harmonic mean of 24.1."]}, "run_times": {"this_property": ["r²SCAN single point with band energies, 5 runs (12 atoms, 200 k-points): from 12 s (bands at 86 k-points) to 21 s (bands at 614 k-points) on 16 vCPUs (AMD EPYC), summing to 89 s.", "BoltzTraP2, band interpolation and Boltzmann transport, 3 runs (12 atoms, 7 bands): from 4 s (86 irreducible k-points) to 6 s (614 irreducible k-points) on 4 vCPUs (AMD EPYC), summing to 14 s.", "Together these used 25 vCPU-minutes."]}}